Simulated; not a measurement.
{"formula": "La6IrO12", "space_group": "R-3", "property": "orbital make-up of the electronic states", "method": {"name": "r²SCAN, with Löwdin's projections of the states", "program": "our DFT code", "known_error": "In our tests on 61 crystals, our DFT code and VASP agreed within 0.05 eV on a centre and 1 point on a share nine times in ten, but another choice of orbitals often changes a share by 10 to 60% of itself, and typically moves a centre by 0.1 eV, or by 0.3 for an early metal's d and 0.7 for a metal's p."}, "notes": ["Our DFT code projects the states on free atoms' orbitals, made orthogonal by Löwdin's method, and our own script averages over energy, so counts and shares are approximate.", "A shell's centre is the mean energy of the middle 80% of its filled states, over all its element's atoms, and its marks are the means around their 10% and 90% points. Its count includes its share of the bonds, so a formally empty shell has one too.", "What a shell has below the lowest energy that is counted, as in the 2s bands of N, O and F, is left out, so its count can be short.", "Energies are from the valence-band top, and states are counted down to −12 eV. A shell may have gaps between its marks, so its centre is a mean and needn't be a level. Weight in a distant band can pull a mark far out, and the centre too.", "The shares of the highest filled and the lowest empty state are means over any states that are degenerate with them. Those within 0.3 eV can differ, since a flatter band nearby can outweigh that state.", "The rest of the states lies in shells that aren't named, such as most elements' outer s, or in no orbital, as between the atoms. Most metals' empty p shells aren't projected on, so their neighbours' counts and shares take in part of that weight.", "The d shell of La is wide enough to take in part of the neighbours' states, so its weight in the filled states can be too high.", "The f shell of La is empty in the free atom, so its count is mixed in from other states, and its weight in the filled states depends much on the projection.", "These states are calculated without spin–orbit coupling, which would split Ir 5d.", "The remaining notes are on the crystal's structure and ground state.", "With spin–orbit coupling a gap in r²SCAN is usually too narrow, so it needn't be nearer the real one than the gap without.", "The magnetic orders were compared without spin–orbit coupling, which is strong on Ir, and can change which is lowest.", "r²SCAN can choose the wrong magnetic order, or give one to a crystal that really has none."], "caution": "The crystal's structure or ground state is in some doubt; see the notes after the results.", "values": {"filled_shells": {"La 5d": {"electrons_per_atom": 1.1, "centre_eV": -2.14, "lower_mark_eV": -3.6, "upper_mark_eV": -1.0}, "La 4f": {"electrons_per_atom": 0.2, "centre_eV": -1.22, "lower_mark_eV": -2.5, "upper_mark_eV": -0.4}, "Ir 5d": {"electrons_per_atom": 6.0, "centre_eV": -4.57, "lower_mark_eV": -5.8, "upper_mark_eV": -0.2}, "O 2p": {"electrons_per_atom": 4.8, "centre_eV": -1.77, "lower_mark_eV": -4.1, "upper_mark_eV": -0.6}}, "shares_within_0.3_eV_of_the_valence_band_top_percent": {"O 2p": 60, "Ir 5d": 31, "La 5d": 4, "La 4f": 2, "the rest": 4}, "shares_within_0.3_eV_of_the_conduction_band_bottom_percent": {"Ir 5d": 50, "O 2p": 40, "La 5d": 5, "La 4f": 1, "the rest": 3}, "shares_of_the_highest_filled_state_percent": {"O 2p": 61, "Ir 5d": 31, "La 5d": 3, "La 4f": 2, "the rest": 3}, "shares_of_the_lowest_empty_state_percent": {"Ir 5d": 51, "O 2p": 39, "La 5d": 5, "La 4f": 1, "the rest": 4}}, "structure": {"cell": {"a": 10.309, "c": 9.925}, "sites": [["La", "18f", 0.0478, 0.2556, 0.6489], ["Ir", "3a", 0, 0, 0], ["O", "18f", 0.0375, 0.2279, 0.405], ["O", "18f", 0.042, 0.1771, 0.8941]], "relaxed_in": "r²SCAN", "starting_structure": "a calculated one from the Alexandria database"}, "ground_state": {"method": "r²SCAN", "program": "our DFT code", "energy_above_hull_meV_per_atom": 0, "magnetic_order": "antiferromagnetic"}, "notes_on_the_results": {"notes": ["The remaining notes are on the crystal's structure and ground state.", "The ground state's band edges weren't searched for again with spin–orbit coupling, so its gap with that may be too wide.", "Without a U, the gap in r²SCAN of a compound with moments on an open d shell can be several times too narrow."]}, "run_times": {"this_property": ["Our DFT code, r²SCAN single point with density of states (38 atoms, 3×3×3 k-mesh, 7×7×7 k-mesh for the density of states, spin-polarised): 2.9 min on 16 vCPUs (Intel Xeon)."]}}